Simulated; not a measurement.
{"formula": "Li5OsO5", "space_group": "C2/m", "property": "a calculation that gave no result", "of": {"calculation": "magnetocrystalline anisotropy", "settings": {"functional": "r2SCAN", "self-consistent": false}}, "method": {"name": "magnetocrystalline anisotropy, for the crystal as relaxed in r²SCAN", "program": "dft"}, "notes": ["The remaining notes are on the crystal's structure and ground state.", "With spin–orbit coupling a gap in r²SCAN is usually too narrow, so it needn't be nearer the real one than the gap without.", "The magnetic orders were compared without spin–orbit coupling, which is strong on Os, and can change which is lowest.", "r²SCAN can choose the wrong magnetic order, or give one to a crystal that really has none."], "caution": "The crystal's structure or ground state is in some doubt; see the notes after the results.", "structure": {"cell": {"a": 9.688, "b": 3.847, "c": 5.792, "beta": 108.29}, "sites": [["Li", "2a", 0, 0, 0], ["Li", "4i", 0.2862, 0, 0.1522], ["Li", "4i", 0.305, 0, 0.6403], ["Os", "2c", 0, 0, 0.5], ["O", "2d", 0, 0.5, 0.5], ["O", "4i", 0.1457, 0, 0.3257], ["O", "4i", 0.1539, 0, 0.8191]], "relaxed_in": "r²SCAN", "starting_structure": "a calculated one, made by putting other elements into a structure from the Materials Project or the Crystallography Open Database and relaxing it with the learned potential PET-OMat"}, "ground_state": {"method": "r²SCAN", "program": "dft", "energy_above_hull_meV_per_atom": 0, "magnetic_order": "antiferromagnetic"}, "notes_on_the_results": {"notes": ["The anisotropy is not settled, since second variation couldn't be solved, and self-consistent runs alone aren't made for an order of so low a symmetry. The finest k-mesh has 48 points, with a smearing of 0.05 eV.", "The remaining notes are on the crystal's structure and ground state.", "Without a U, the gap in r²SCAN of a compound with moments on an open d shell can be several times too narrow."]}, "run_times": {"this_calculation": ["r²SCAN single point with force-theorem magnetic anisotropy, stopped by an error (22 atoms, 48 k-points, spin-polarised): 33 s on 16 vCPUs (Intel Xeon).", "r²SCAN single point (22 atoms, 48 k-points, spin-polarised): 10 s on 16 vCPUs (Intel Xeon).", "pymatgen, Ewald sums of magnetic dipoles: 1 s on 4 vCPUs (Intel Xeon).", "Together these used 12 vCPU-minutes."]}}